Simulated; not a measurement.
{"formula": "NbVO4", "space_group": "C2/m", "property": "surface energy and band edges", "of": {"face": "(0 1 0)", "termination": "half a plane of NbVO4, with NbVO4 at 1.91 Å beneath it as cut"}, "method": {"name": "r²SCAN+U (U = 1 eV on V) on a slab", "program": "dft", "known_error": "Magnets with a gap are untested, and on ten faces of other crystals ionisation energies were on average 0.8 eV too low in r²SCAN and 0.4 eV off in HSE06, and up to 1.7 and 1.1 too low. No slab in those tests had a U."}, "notes": ["The slab was started in the crystal's magnetic order, and no other was tried at the face.", "The band edges are the crystal's own, and leave out the face's states in the gap.", "The moments are sizes, for each element's outermost atoms, however deep those lie. Each is within a sphere whose radius is about 0.4 of its atom's shortest bond, so a change in that bond at the face changes the value by that alone.", "The cut leaves half of one plane on each side, and a face that ends in a whole plane can have very different values.", "The cut breaks 5.0 Nb–O (1.97 to 1.98 Å) and 5.0 V–O (1.99 Å) bonds per nm², for the two new faces together.", "The slab is bare and stoichiometric. A learned potential (PET-OMat) chose its cut and starting positions, from which r²SCAN+U relaxed it, with its middle held. A reconstruction may have been missed.", "The remaining notes are on the crystal's structure and ground state.", "In our tests on oxides, the gap in r²SCAN with a U missed measured ones by 0.5 eV on average, and was about as often too wide as too narrow.", "r²SCAN+U can choose the wrong magnetic order, or give one to a crystal that really has none."], "caution": "Some of these results are doubtful; see the notes after them.", "structure": {"cell": {"a": 12.576, "b": 3.825, "c": 6.707, "beta": 107.75}, "sites": [["Nb", "4i", 0.1028, 0, 0.229], ["V", "4i", 0.1998, 0, 0.812], ["O", "4i", 0.0537, 0, 0.8631], ["O", "4i", 0.1398, 0, 0.5104], ["O", "4i", 0.2559, 0, 0.1423], ["O", "4i", 0.3646, 0, 0.7974]], "relaxed_in": "r²SCAN+U (U = 1 eV on V)", "starting_structure": "a calculated one from the Alexandria database", "slab": {"atoms": 216, "thickness_A": 17.2, "surface_cell": {"a": 6.71, "b": 23.97, "gamma": 92.3}}}, "values": {"surface_energy_J_per_m2": 1.0, "ionisation_energy_eV": 5.01, "electron_affinity_eV": 3.54, "gap_at_face_eV": 1.06, "filled_surface_states_above_valence_top_eV": 0.22, "empty_surface_states_below_conduction_bottom_eV": 0.19, "tensile_surface_stress_averaged_over_directions_N_per_m": 2.3, "outer_atoms_move_out_from_slab_middle_A": {"V": 0.02, "O": {"least": 0.01, "greatest": 0.31}, "Nb": -0.08}, "moment_within_spheres_of_topmost_atoms_μB": {"V": 1.44}, "their_moment_within_spheres_in_the_crystal_μB": {"V": 1.47}}, "ground_state": {"method": "r²SCAN+U", "program": "dft", "energy_above_hull_meV_per_atom": 0, "magnetic_order": "antiferromagnetic"}, "notes_on_the_results": {"notes": ["A calculation of the band edges in HSE06 failed.", "In the slab's middle, the orbitals that have a U started from the crystal's own filling. Near its faces they went on from a thinner slab's, which had started from that too. The free atoms were slightly shaken. Some or all of the outer V ions ended in another filling than the crystal's. The outer ions' other fillings weren't searched, and one may lie lower.", "Another cut of this face gives 1.0 J/m²."]}, "run_times": {"this_property": ["The learned potential PET-OMat, first guess at the structure, which DFT may not use (24 atoms): 8 s on 4 vCPUs (Intel Xeon).", "The learned potential PET-OMat, screening and relaxations of candidate slabs, 5 runs: from 10 s (at most 96 atoms) to 9.4 min (at most 96 atoms, 12 faces) on 16 vCPUs, summing to 20 min.", "r²SCAN+U relaxation in a fixed cell, 10 runs (spin-polarised): from 37 s (24 atoms, 39 k-points, 5 steps) to 15 min (144 atoms, 3 k-points, cell with vacuum, 7 steps) on 16 vCPUs, summing to 42 min.", "r²SCAN+U relaxation in a fixed cell, 2 runs (216 atoms, spin-polarised, cell with vacuum): 7.3 min (3 k-points, 7 steps) and 8.0 min (4 k-points, 6 steps) on 32 vCPUs (AMD EPYC).", "r²SCAN+U single point, 15 runs (spin-polarised): from 10 s (24 atoms, 48 k-points) to 4.3 min (144 atoms, 10 k-points, cell with vacuum) on 16 vCPUs, summing to 20 min.", "r²SCAN+U single point (216 atoms, 10 k-points, spin-polarised, cell with vacuum): 7.8 min on 32 vCPUs (AMD EPYC).", "r²SCAN+U single point with band energies, 4 runs (spin-polarised): from 13 s (24 atoms, 24 k-points, bands at 1 k-point) to 14 min (216 atoms, 3 k-points, bands at 11 k-points, cell with vacuum) on 16 vCPUs (AMD EPYC), summing to 19 min.", "r²SCAN+U single point with band energies (216 atoms, 10 k-points, bands at 11 k-points, spin-polarised, cell with vacuum): 12 min on 32 vCPUs (AMD EPYC).", "HSE06 single point with band energies (24 atoms, 24 k-points, bands at 5 k-points, spin-polarised): 72 s on 16 vCPUs (AMD EPYC).", "HSE06 single point, 2 runs (48 atoms, 4 k-points, spin-polarised, cell with vacuum): 37 to 40 min each on 16 vCPUs (AMD EPYC).", "HSE06 single point (144 atoms, 2 k-points, spin-polarised, cell with vacuum): 6.2 h on 32 vCPUs (Intel Xeon).", "HSE06 single point, with its SCF unconverged, 2 runs (144 atoms, spin-polarised, cell with vacuum): 36 min (2 k-points) and 40 min (3 k-points) on 32 vCPUs.", "HSE06 single point, out of memory (144 atoms, 3 k-points, spin-polarised, cell with vacuum): 26 s on 16 vCPUs (AMD EPYC).", "Together these used 304 vCPU-hours.", "These runs were for 4 cuts of its faces together."]}}